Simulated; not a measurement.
{"formula": "ZrIn2Ga", "space_group": "I4/mmm", "property": "relaxed structure and formation energy", "method": {"name": "r²SCAN", "program": "dft", "known_error": "On alloys and other crystals with few anions or none in our tests, it missed measured formation enthalpies by 0.05 eV per atom and volumes by 1.5% on average. Its competing phases and elements may have used any of our builds. Put on one zero, their energies agreed within 0.13 meV per atom in nine of ten, but about one magnetic run in fifty ended in another state."}, "notes": ["A learned potential took the relaxation's first steps, and DFT finished it. No distortion of lower symmetry was looked for, except any that an order of spins or orbitals brings, so the crystal may be unstable against one.", "The hull is built from a list of measured and predicted phases of these elements, in the same method. Most of those were relaxed by a learned potential and then loosely by DFT, which in a few left the potential's cell as it was.", "In our tests the cohesive energies of 22 transition metals missed by 0.4 eV per atom on average, and a compound carries its elements' errors in proportion.", "The states at the Fermi level are averaged over about 0.1 eV.", "The formation energy is relative to ω-Zr (lower in r²SCAN than its usual form), tetragonal In and α-Ga.", "Our list of phases has no other structure of this formula, so none was compared."], "values": {"formation_energy_eV_per_atom": -0.403, "energy_above_hull_meV_per_atom": 13, "cohesive_energy_eV_per_atom": 3.73, "band_gap_eV": 0.0, "states_at_fermi_level_per_eV_per_atom": 0.27, "unenhanced_sommerfeld_coefficient_mJ_per_K2_per_mol_of_atoms": 0.65, "density_g_per_cm3": 7.86, "volume_Å3_per_atom": 20.62, "magnetic_order": "none", "dimensions_of_bonding": 3, "is_polar": false, "nearest_neighbours_Å": {"In–In": 2.9, "Zr–Ga": 2.9}, "neighbours": {"Zr": "4 Ga at 2.90 Å and 8 In at 3.19 Å [cuboctahedron]", "In": "4 In at 2.90 Å, 4 Zr at 3.19 Å and 4 Ga at 3.19 Å [cuboctahedron]", "Ga": "4 Zr at 2.90 Å and 8 In at 3.19 Å [cuboctahedron]"}, "lowest_mixture_of_other_formulas": [{"formula": "ZrGa2", "space_group": "Imma", "share_of_atoms": 0.375, "formation_energy_eV_per_atom": -0.642, "structure_is_from": "our own calculations"}, {"formula": "ZrIn3", "space_group": "I4/mmm", "share_of_atoms": 0.333, "formation_energy_eV_per_atom": -0.335, "structure_is_from": "the Materials Project"}, {"formula": "ZrIn6", "space_group": "P6_3/mmc", "share_of_atoms": 0.292, "formation_energy_eV_per_atom": -0.219, "structure_is_from": "our own calculations"}], "energy_above_that_mixture_meV_per_atom": 13}, "structure": {"cell": {"a": 4.108, "c": 9.778}, "sites": [["Zr", "2a", 0, 0, 0], ["In", "4d", 0, 0.5, 0.25], ["Ga", "2b", 0, 0, 0.5]], "relaxed_in": "r²SCAN", "before_relaxation": {"source": "a calculated one from the Open Quantum Materials Database", "space_group": "I4/mmm", "cell": {"a": 4.144, "c": 9.804}, "sites": [["Zr", "2a", 0, 0, 0], ["In", "4d", 0, 0.5, 0.25], ["Ga", "2b", 0, 0, 0.5]]}}, "notes_on_the_results": {"notes": ["The ZrGa₂ in the mixture lies 26 meV per atom below a measured form, which is in space group Cmmm (COD 1522709).", "The relaxed crystal is itself among the listed phases, one from OQMD.", "No moments survive from a start with parallel spins."]}, "run_times": {"relaxation_and_ground_state": ["The learned potential PET-MAD, first guess at the structure, which DFT may not use (4 atoms): 18 s on 4 vCPUs (Intel Xeon).", "r²SCAN single point, 3 runs (4 atoms): from 5 s (400 k-points, spin-polarised, light settings) to 7 s (128 k-points, spin-polarised) on 4 vCPUs (AMD EPYC), summing to 17 s.", "r²SCAN relaxation (4 atoms, 512 k-points, 5 steps): 10 s on 4 vCPUs (AMD EPYC).", "r²SCAN relaxation (4 atoms, 3,087 k-points, 3 steps): 10 s on 16 vCPUs (AMD EPYC).", "r²SCAN single point with band energies (4 atoms, 512 k-points, bands at 284 k-points): 13 s on 4 vCPUs (AMD EPYC).", "Together these used 6.5 vCPU-minutes."]}}